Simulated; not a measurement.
{"formula": "Ta2O5", "space_group": "C2/c", "property": "point defect", "of": {"defect": "Pt on Ta's site"}, "method": {"name": "HSE06 supercell at one k-point, with the atoms relaxed from where r²SCAN left them after a search in PBEsol, and corrected for its size, with r²SCAN's changes of energy in a larger supercell of 168 atoms", "program": "VASP 6.6.1, with our DFT code for the band gap and the permittivities, and pydefect 0.10.1 for the correction", "known_error": "Twelve levels of V to Ni in five semiconductors, none an oxide or halide, lay 0.2 eV too near the valence band on average and up to 0.75; those tests had no larger supercell, no relaxation in the hybrid and no 4d or 5d guest. This method failed a later check on impurities of many sorts, though it would have passed without the cases in Ge. It missed 11 of 52 measured levels, and we allowed at most a fifth. With each missed one put at a band edge, it was off by 17% of the gap on average, and a guess of mid-gap by 24%. That leaves out 54 more, which it hadn't settled or hadn't been run for. Of the 33 in hosts other than Ge it missed 2, and was off by 9%, against that guess's 24%."}, "notes": ["Charges from +3 to −3 were calculated, in a supercell of 70 atoms whose images lie 9.7 Å apart. There, at one mean-value k-point, away from Γ, VASP relaxed 71 defect structures with PBEsol, and then, with r²SCAN, the best at each charge that the defect held. A relaxation stops, often at its first step in the second functional, once it is predicted to gain under 4 meV more in the first or 8 meV in the second, and that gain is counted. One that runs out of steps may have up to 50 meV left. The size correction (after Kumagai and Oba) uses a static permittivity of 20 to 47 by axis.", "Where Pt has a partly filled d or f shell, its levels are less sure, since its starting structures and spins come from semilocal functionals, and a hybrid too can misplace such a shell.", "Each charge's spin was chosen at a k-point that splits degenerate levels, and in PBEsol unless another came close there, so a higher one may be the true one. Only the nearest neighbours are listed, so longer bonds may be left out.", "In such a compound of Ta, HSE06's gap may be too wide as well as too narrow, and the levels' depths err with it.", "Spin–orbit coupling is left out, though it is strong in the 5d shell of Pt, so any level or spin that involves that shell is less sure.", "The remaining notes are on the crystal's structure and ground state.", "In a wide-gap oxide of Ti, V, Nb, Ta, Mo or W, the gap in r²SCAN is typically 0 to 15% below the measured edge of absorption, by our tests."], "caution": "Some of these results are doubtful; see the notes after them.", "structure": {"cell": {"a": 12.82, "b": 4.867, "c": 5.534, "beta": 103.83}, "sites": [["Ta", "8f", 0.1403, 0.2463, 0.2653], ["O", "4e", 0, 0.1032, 0.25], ["O", "8f", 0.1103, 0.4452, 0.975], ["O", "8f", 0.2049, 0.0707, 0.6276]], "relaxed_in": "r²SCAN", "starting_structure": "a calculated one from the Open Quantum Materials Database"}, "values": {"host_band_gap_eV": 4.7, "stable_charges": [2, 0, -1, -2, -3], "further_charges_may_be_stable": true, "transition_levels": [{"charges": "+2/0", "above_valence_band_eV": 0.75, "below_conduction_band_eV": 3.95}, {"charges": "0/-1", "above_valence_band_eV": 1.43, "below_conduction_band_eV": 3.27}, {"charges": "-1/-2", "above_valence_band_eV": 3.66, "below_conduction_band_eV": 1.05}, {"charges": "-2/-3", "above_valence_band_eV": 3.93, "below_conduction_band_eV": 0.77}], "capture_of_a_carrier": {"charge_before": 0, "captures": "electron", "zero_phonon_line_eV": 3.27, "relaxation_energy_eV": 1.34, "mean_phonon_energy_meV": 54, "huang_rhys_factor": 24.6, "classical_barrier_to_nonradiative_capture_eV": 0.7, "emission_peak_if_radiative_eV": 1.93, "emission_width_at_300_K_eV": 0.72}}, "ground_state": {"method": "r²SCAN", "program": "our DFT code", "energy_above_hull_meV_per_atom": 0, "magnetic_order": "none"}, "notes_on_the_results": {"notes": ["VASP then relaxed the perfect cell and eight of the defect's structures in HSE06, on the same lattice. The perfect cell's atoms moved by up to 0.04 Å, which gained 0.08 eV, and the defect's structures were given the same moves beforehand. The valence-band top is the perfect cell's highest level, moved by r²SCAN's step from its k-point to the true top. The gap of 4.70 eV is HSE06's by our DFT code on r²SCAN's structure, plus the 0.01 eV by which relaxing widened it at the cell's k-point. These values leave out spin–orbit coupling, which narrows the ground state's gap by 0.04 eV.", "A charge of +3 isn't counted, since its last carriers may belong to the host, and stay near the defect only in so small a cell. But it may be a real state of the defect.", "With r²SCAN, VASP also relaxed the states that are stable or nearly so in a larger supercell, of 168 atoms whose images lie 12.8 Å apart, and corrected them likewise. That changed their energies by +0.05 eV at +3, +0.11 eV at +2, +0.04 eV at +1, +0.02 eV at 0, +0.04 eV at −1, +0.10 eV at −2 and +0.24 eV at −3. HSE06 wasn't run in that cell, and its energies at those charges are given the same changes. A still larger cell might move a level by up to as much again, either way.", "As the Fermi level rises through the gap, the defect's charge seems to go from +3 to +2, then 0, then −1, then −2, then −3. (+3/+2) isn't settled, and came out 0.37 eV above the valence-band top and 4.34 eV below the conduction-band bottom. (+2/0) lies 0.75 eV above the valence-band top and 3.95 eV below the conduction-band bottom. It takes more than one electron at once, but there the charge +1 lies 0.02 eV higher, so near that a negative U isn't shown. (0/−1) lies 1.43 eV above the valence-band top and 3.27 eV below the conduction-band bottom. (−1/−2) lies 3.66 eV above the valence-band top and 1.05 eV below the conduction-band bottom. (−2/−3) lies 3.93 eV above the valence-band top and 0.77 eV below the conduction-band bottom.", "Counting from the valence-band top, the study from r²SCAN's energies, in HSE06's gap of 4.69 eV on r²SCAN's structure, has (+2/+1) at 0.89 eV; (+1/0) at 1.15 eV; (0/−1) at 1.54 eV; (−1/−2) at 3.69 eV; (−2/−3) at 3.99 eV.", "At a charge of −1, it has 6 O at 1.94 to 2.04 Å, where Ta had 6 O at 1.83 to 2.15 Å. At a charge of −2, with one unpaired electron and 67% of the atoms' spin on one Pt, it has 6 O at 1.97 to 2.27 Å, where Ta had 6 O at 1.83 to 2.15 Å. At a charge of 0, with one unpaired electron and 71% of the atoms' spin on one O, it has 6 O at 1.90 to 2.04 Å, where Ta had 6 O at 1.83 to 2.15 Å. At a charge of −3, it has 4 O at 1.97 to 2.05 Å, where Ta had 6 O at 1.83 to 2.15 Å (of which 2 O are now 2.48 to 2.59 Å away), and lies 0.3 Å off the site. At a charge of +2, with three unpaired electrons and 86% of the atoms' spin on three O and one Pt, it has 6 O at 1.92 to 2.01 Å, where Ta had 6 O at 1.83 to 2.15 Å.", "The defect's own relaxation in HSE06 gained 0.50 eV at +3, 0.28 eV at +2, 0.07 eV at +1, 0.09 eV at 0, 0.01 eV at −1, 0.06 eV at −2 and 0.02 eV at −3.", "At a charge of 0 the defect can capture an electron from the conduction-band bottom, which frees 3.27 eV. The atoms then move, by 3.3 amu^½ Å in mass-weighted distance, and give 1.34 eV to phonons, so the emission peaks at 1.93 eV. Of that relaxation, 0.36 eV is the correction for the cell's size, mostly for the ions' polarisation beyond it. The motion and its forces are only those within the cell. By the forces that set off that motion, the phonons' mean energy is 54 meV, and so the Huang–Rhys factor is 25. That makes the band 0.64 eV wide at half its height in the cold, and 0.72 eV at 300 K. The two states' parabolas cross 0.70 eV up, which is the classical barrier to capture without light. Any error in HSE06's gap passes into these energies. Stiff modes rule the phonons' mean energy, so the Huang–Rhys factor is a lower bound. This isn't the light of a transition within Pt's own d or f shells, which wasn't calculated. In our one test, HSE06 put the emission of C in GaN 0.6 eV too low.", "The functionals r²SCAN, HSE06 and DD-RSH-CAM agree that this defect can turn positive (a donor level) or negative (an acceptor level), but not on its charges: in r²SCAN and DD-RSH-CAM it is stable at a charge of +2, +1, 0, −1, −2 and −3; in HSE06 at +2, 0, −1, −2 and −3. A level counts here however deep it is, and needn't dope the crystal. Further charges may be stable in HSE06 and DD-RSH-CAM. Of the levels that can be compared, (0/−1) differs most: r²SCAN, HSE06 and DD-RSH-CAM put it 33%, 30% and 41% of the way up their gaps, and differ by 11% of the gap. These results aren't independent: each hybrid starts from r²SCAN's structures and spins and tries no other charge, and r²SCAN takes HSE06's band edges.", "Across a series of dopants on Ta's site in this crystal, r²SCAN, HSE06 and DD-RSH-CAM mostly agree on the trend of the levels that all three give as values. Among 12 dopants, 37 pairs of those levels have the same charges and lie at least 5% of the gap apart in some functional, and all three put 31 of these pairs in the same order. That leaves out any level that one of them doesn't settle, on which they may agree less. On whether a dopant can turn positive, negative, both or neither anywhere in the gap, they agree for 11 of the 12 whose stable charges all three give."]}, "run_times": {"this_property": ["Our DFT code, r²SCAN single point (14 atoms, 60 k-points): 4 s on 4 vCPUs (AMD EPYC).", "Our DFT code, HSE06 single point with band energies (14 atoms, 36 k-points, bands at 7 k-points): 61 s on 16 vCPUs (AMD EPYC).", "Our DFT code, r²SCAN single point with band energies (14 atoms, 120 k-points, bands at 4 k-points): 8 s on 4 vCPUs (AMD EPYC).", "Our DFT code, r²SCAN DFPT Γ-point phonons, permittivity and Born charges with their ground state (14 atoms, 60 k-points, further k-points of its own for the field's response): 23 s on 16 vCPUs (AMD EPYC).", "pydefect, finite-size charge corrections, 98 runs: 1 to 5 s each on 4 vCPUs, summing to 3.8 min.", "Its runs, timed or not, include those on the perfect crystal, and the semilocal search for the defect's structures."]}}